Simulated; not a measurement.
{"formula": "CaMgSi2", "space_group": "Pnma", "property": "plasma frequency and Fermi velocity", "method": {"name": "r²SCAN", "program": "The DFT code and BoltzTraP2 26.3.1", "known_error": "In our tests on 28 metals, its plasma frequencies missed the measured ones by 13% in the median and were mostly too high, most of all in the magnets Fe and FeSn, at 1.7 and 2.6 times the measured."}, "notes": ["BoltzTraP2 interpolated the bands from 7130 irreducible k-points. The sums over the Fermi surface are at 300 K, without spin–orbit coupling. The plasma frequency is Drude's, unscreened. All electrons are taken to have one mean free path λ, which isn't calculated. Correlations that make electrons heavier are left out."], "caution": "Some of these results are doubtful; see the notes after them.", "structure": {"cell": {"a": 13.898, "b": 4.342, "c": 11.227}, "sites": [["Ca", "4c", 0.0615, 0.25, 0.2369], ["Ca", "4c", 0.3059, 0.25, 0.4721], ["Mg", "4c", 0.0598, 0.25, 0.5569], ["Mg", "4c", 0.3066, 0.25, 0.1762], ["Si", "4c", 0.0345, 0.25, 0.9752], ["Si", "4c", 0.105, 0.25, 0.7871], ["Si", "4c", 0.2799, 0.25, 0.7687], ["Si", "4c", 0.3655, 0.25, 0.9499]], "relaxed_in": "r²SCAN", "starting_structure": "a calculated one from the Alexandria database"}, "values": {"plasma_frequency_eV": 2.4, "rms_fermi_velocity_1e5_m_per_s": 6.18, "resistivity_times_mean_free_path_1e-16_ohm_m2": 57.8, "lowest_plasma_frequency_eV": 0.76, "highest_plasma_frequency_eV": 3.95, "resistivity_times_mean_free_path_along_best_axis_1e-16_ohm_m2": 22.5, "resistivity_times_mean_free_path_along_worst_axis_1e-16_ohm_m2": 375}, "ground_state": {"method": "r²SCAN", "program": "dft", "energy_above_hull_meV_per_atom": 15, "magnetic_order": "none"}, "notes_on_the_results": {"notes": ["The plasma frequency is 3.95 eV along b, 1.03 along a and 0.76 along c, with a root mean square of 2.40. On their own k-mesh, these sums have 0.12 states per eV and atom at the Fermi level.", "The resistivity times λ is 22.5 × 10⁻¹⁶ Ω m² along b, 211 along a and 375 along c, with a harmonic mean of 57.8.", "Its free electrons move almost only along one direction. Such a metal often opens a gap by a Peierls distortion, which needs a larger cell or less symmetry than the relaxation allows."]}, "run_times": {"this_property": ["r²SCAN single point with band energies, 21 runs (32 atoms, 72 k-points): from 24 s (bands at 32 k-points) to 5.7 min (bands at 900 k-points) on 16 vCPUs, summing to 55 min.", "BoltzTraP2, band interpolation and Boltzmann transport, 6 runs (32 atoms): from 2 s (10 bands, 32 irreducible k-points) to 43 s (10 bands, 2,700 irreducible k-points) on 4 vCPUs (AMD EPYC), summing to 58 s.", "BoltzTraP2, band interpolation and Boltzmann transport (32 atoms, 10 bands, 7,130 irreducible k-points): 2.6 min on 32 vCPUs (Intel Xeon).", "Together these used 16 vCPU-hours."]}}